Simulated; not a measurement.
{"formula": "Ba8AuZn2", "space_group": "C2/m", "property": "Bader charges", "method": {"name": "r²SCAN, with Bader's analysis of the density", "program": "our DFT code", "known_error": "In our tests on over 100 crystals, our DFT code's and VASP's mean charges of an element differed by 0.01 e in the median, and by about 0.3 e at most, in perchlorates, where our DFT code's match a calculation with all the electrons."}, "notes": ["Sites are numbered by element in the order of the structure's list, and are given only where an element's atoms differ by 0.05 e or more.", "A Bader charge is not an oxidation state: in a salt it's usually smaller, and in an alloy it also counts how the atoms share the space.", "Our own script averages the atoms' charges, and gives any maximum of the density on a bond between two like atoms of a non-metal or metalloid to those atoms.", "Electrons between the atoms, as in an electride, count as an atom's unless the density has a maximum there.", "The values leave out spin–orbit coupling.", "The remaining notes are on the crystal's structure and ground state.", "r²SCAN can give a metal moments that are too large, or that the real one lacks, and can choose the wrong order."], "caution": "The crystal's structure or ground state is in some doubt; see the notes after the results.", "values": {"mean_charges_e": {"Ba": 0.71, "Au": -2.11, "Zn": -1.8}, "charges_of_unlike_sites_e": {"Ba1": 0.63, "Ba2": 0.85, "Ba3": 0.66, "Ba4": 0.71}, "mean_basin_volumes_Å3": {"Ba": 41.1, "Au": 54.5, "Zn": 50.7}}, "structure": {"cell": {"a": 21.247, "b": 5.84, "c": 7.992, "beta": 102.15}, "sites": [["Ba", "4i", 0.0887, 0, 0.4141], ["Ba", "4i", 0.1619, 0, 0.9685], ["Ba", "4i", 0.2854, 0, 0.668], ["Ba", "4i", 0.4591, 0, 0.1944], ["Au", "2a", 0, 0, 0], ["Zn", "4i", 0.3058, 0, 0.2634]], "relaxed_in": "r²SCAN", "starting_structure": "a calculated one from the Alexandria database"}, "ground_state": {"method": "r²SCAN", "program": "our DFT code", "energy_above_hull_meV_per_atom": 60, "magnetic_order": "ferromagnetic", "kind_of_order_is_decided_in_this_method": false}, "notes_on_the_results": {"notes": ["The remaining notes are on the crystal's structure and ground state.", "The magnetic order is undecided, since no order with opposed spins was tried."]}, "run_times": {"this_property": ["Our DFT code, r²SCAN single point with Bader charges (11 atoms, 200 k-points, spin-polarised): 2.2 min on 16 vCPUs (Intel Xeon)."]}}